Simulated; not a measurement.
{"formula": "TiTa3B4", "space_group": "Pmm2", "property": "surface energy and work function", "of": {"face": "(1 0 0)", "terminations": ["Ta2B2, with TiTaB2 at 1.56 Å beneath it as cut", "TiTaB2, with Ta2B2 at 1.56 Å beneath it as cut"]}, "method": {"name": "r²SCAN on a slab", "program": "dft", "known_error": "In our r²SCAN tests, work functions were 0.2 eV too low on average and up to 0.7 (37 faces of 16 crystals), and five elements' mean surface energies within 21% of measurement; compounds' are untested."}, "notes": ["The surface stress is rough: in our test on one face of a metal, it went from 0.8 to 1.9 N/m with the mesh and the thickness.", "The slab's two sides differ, so its energy and stress are their means, and any pair of numbers is in the order of the terminations.", "The slab is bare and stoichiometric. A learned potential (PET-OMat) chose its cut and starting positions, from which r²SCAN relaxed it, with its middle held. A reconstruction may have been missed, and no other thickness was tried.", "The values leave out spin–orbit coupling."], "structure": {"cell": {"a": 3.126, "b": 3.265, "c": 8.655}, "sites": [["Ti", "1a", 0, 0, 0], ["Ta", "1b", 0, 0.5, 0.4996], ["Ta", "1c", 0.5, 0, 0.2881], ["Ta", "1d", 0.5, 0.5, 0.7941], ["B", "1a", 0, 0, 0.7068], ["B", "1b", 0, 0.5, 0.2004], ["B", "1c", 0.5, 0, 0.5871], ["B", "1d", 0.5, 0.5, 0.0841]], "relaxed_in": "r²SCAN", "starting_structure": "a calculated one from the Materials Project", "slab": {"atoms": 32, "thickness_A": 12.5, "surface_cell": {"a": 3.26, "b": 8.66, "gamma": 90.0}}}, "values": {"mean_surface_energy_J_per_m2": 3.51, "work_function_eV": [3.66, 3.62], "mean_tensile_surface_stress_averaged_over_directions_N_per_m": 3.6, "outer_atoms_move_out_from_slab_middle_A": [{"Ta": -0.06, "B": -0.11}, {"Ti": -0.01, "Ta": -0.05, "B": -0.1}]}, "ground_state": {"method": "r²SCAN", "program": "dft", "energy_above_hull_meV_per_atom": 0, "magnetic_order": "none"}, "notes_on_the_results": {"notes": ["The cut breaks 21.2 Ta–B (2.38 Å), 21.2 Ta–Ta (2.91 to 3.13 Å), 10.6 Ti–Ta (2.88 to 2.94 Å), 7.1 B–B (1.86 to 1.88 Å), 7.1 Ti–B (2.37 Å) and 3.5 Ti–Ti (3.13 Å) bonds per nm², for the two new faces together."]}, "run_times": {"this_property": ["The learned potential PET-OMat, first guess at the structure, which DFT may not use (8 atoms): 12 s on 4 vCPUs (AMD EPYC).", "The learned potential PET-OMat, screening and relaxations of candidate slabs, 3 runs (at most 112 atoms): from 26 s (1 face) to 3.3 min (13 faces) on 16 vCPUs, summing to 4.3 min.", "r²SCAN relaxation in a fixed cell (16 atoms, 144 k-points, cell with vacuum, 5 steps): 29 s on 4 vCPUs (AMD EPYC 9R45).", "r²SCAN single point, 2 runs: 30 s (16 atoms, 306 k-points, cell with vacuum) and 40 s (8 atoms, 2,448 k-points) on 4 vCPUs.", "r²SCAN relaxation in a fixed cell, 2 runs (32 atoms, 60 k-points, cell with vacuum): 47 s (5 steps) and 72 s (6 steps) on 16 vCPUs (Intel Xeon).", "r²SCAN single point, 3 runs: from 10 s (8 atoms, 2,520 k-points) to 32 s (32 atoms, 119 k-points, cell with vacuum) on 16 vCPUs (AMD EPYC), summing to 72 s.", "r²SCAN single point (8 atoms, 2,499 k-points): 56 s on 4 vCPUs (Intel Xeon 6975P-C).", "Together these used 2.2 vCPU-hours.", "These runs were for 3 cuts of its faces together."]}}